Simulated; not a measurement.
{"formula": "La5Ir2AuIn2", "space_group": "P4/mbm", "property": "plasma frequency and Fermi velocity", "method": {"name": "r²SCAN", "program": "The DFT code and BoltzTraP2 26.3.1", "known_error": "In our tests on 28 metals, its plasma frequencies missed the measured ones by 13% in the median and were mostly too high, most of all in the magnets Fe and FeSn, at 1.7 and 2.6 times the measured."}, "notes": ["BoltzTraP2 interpolated the bands from 690 irreducible k-points. The sums over the Fermi surface are at 300 K, without spin–orbit coupling. The plasma frequency is Drude's, unscreened. All electrons are taken to have one mean free path λ, which isn't calculated. Correlations that make electrons heavier are left out."], "structure": {"cell": {"a": 12.187, "c": 3.831}, "sites": [["La", "2c", 0, 0.5, 0.5], ["La", "8j", 0.0686, 0.2051, 0.5], ["Ir", "4g", 0.3594, 0.8594, 0], ["Au", "2a", 0, 0, 0], ["In", "4g", 0.183, 0.683, 0]], "relaxed_in": "r²SCAN", "starting_structure": "a calculated one from the Alexandria database"}, "values": {"plasma_frequency_eV": 2.45, "rms_fermi_velocity_1e5_m_per_s": 3.23, "resistivity_times_mean_free_path_1e-16_ohm_m2": 30.8, "lowest_plasma_frequency_eV": 1.85, "highest_plasma_frequency_eV": 3.34, "resistivity_times_mean_free_path_along_best_axis_1e-16_ohm_m2": 18.8, "resistivity_times_mean_free_path_along_worst_axis_1e-16_ohm_m2": 45.2}, "ground_state": {"method": "r²SCAN", "program": "dft", "energy_above_hull_meV_per_atom": 59, "magnetic_order": "none"}, "notes_on_the_results": {"notes": ["The plasma frequency is 1.85 eV in the ab plane and 3.34 along c, with a root mean square of 2.45. On their own k-mesh, these sums have 0.63 states per eV and atom at the Fermi level.", "The resistivity times λ is 45.2 × 10⁻¹⁶ Ω m² in the ab plane and 18.8 along c, with a harmonic mean of 30.8."]}, "run_times": {"this_property": ["r²SCAN single point with band energies, 9 runs (20 atoms, 80 k-points): from 19 s (bands at 24 k-points) to 2.6 min (bands at 320 k-points) on 16 vCPUs (Intel Xeon), summing to 16 min.", "BoltzTraP2, band interpolation and Boltzmann transport, 5 runs (20 atoms): from 2 s (13 bands, 54 irreducible k-points) to 6 s (14 bands, 690 irreducible k-points) on 4 vCPUs (AMD EPYC), summing to 17 s.", "Together these used 4.2 vCPU-hours."]}}